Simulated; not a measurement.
{"formula": "Ni4Si", "space_group": "I4/m", "property": "magnetic ground state among collinear orders", "method": {"name": "r²SCAN", "program": "dft", "known_error": "On metals of V to Ni other than oxides and halides in our tests, it told rightly whether a magnet has a net moment or is an antiferromagnet in 82 of 96, made strong magnets' net moments 14% too large on average, and gave moments to 13 of 22 that have no magnetic order. Its competing phases and elements may have used one too. Put on one zero, their energies agreed within 0.13 meV per atom in nine of ten, but about one magnetic run in fifty ended in another state."}, "caution": "Some of these results are doubtful; see the notes after them.", "structure": {"cell": {"a": 5.425, "c": 3.542}, "sites": [["Ni", "8h", 0.1995, 0.3971, 0], ["Si", "2a", 0, 0, 0]], "relaxed_in": "r²SCAN", "starting_structure": "a calculated one from the Alexandria database"}, "values": {"magnetic_order": "none", "kind_of_order_is_decided_in_this_method": false, "net_moment_μB_per_formula_unit": 0.0, "list_of_orders": [{"order": "no moments", "energy_meV_per_magnetic_atom": -0.2}, {"order": "parallel spins (0.2 μB on Ni)", "energy_meV_per_magnetic_atom": 0}]}, "ground_state": {"method": "r²SCAN", "program": "dft", "energy_above_hull_meV_per_atom": 57}, "notes_on_the_results": {"notes": ["By their coarse meshes of k-points, the list's energies can be several meV off.", "The magnetic order is undecided, since the lowest states are too close to rank with confidence. One of them has a net moment of 0.7 μB per formula unit, and the values are for another.", "This is the lowest state found from eight collinear starts. The list's distances and energies, per Ni, are from rougher runs with fewer k-points, on the structure relaxed from parallel spins. With the two compared states relaxed and with the full k-points, this state lies 1.2 meV per Ni below parallel spins."]}}